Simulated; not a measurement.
{"formula": "V2AtCl5", "space_group": "Pm", "property": "magnetic ground state among collinear orders", "method": {"name": "r²SCAN+U+rVV10 (U = 1 eV on V)", "program": "dft", "known_error": "On oxides and halides with a U in our tests, it told rightly whether a magnet has a net moment or is an antiferromagnet in 158 of 184, missed measured ordered moments by 0.3 μB on average, and gave an order to 10 of 11 that really have none."}, "notes": ["The moments are spins alone, and a site's is that within a sphere whose radius is about 0.4 of its atom's shortest bond.", "The values with spin–orbit coupling rest on a further run, with no atom moved and the spins started along c. All the others leave it out.", "The crystal's structure is within 0.1 Å of space group Amm2.", "Nearly all the compounds of At from which the hull is built are copies of like elements' compounds, so a missing competing phase is likelier than usual.", "Spin–orbit coupling, left out unless a result names it, is strong in At. In our r²SCAN tests it raised four astatides' formation energies by 0.2 eV per At atom, lowered KAtF₄'s by as much, and narrowed the astatides' gaps by up to 0.9 eV.", "The ground state's two gaps alone don't show whether spin–orbit coupling has inverted the bands.", "In our tests on five chlorides and bromides, the gap in r²SCAN with a U was up to 1.5 eV too narrow.", "With spin–orbit coupling a gap in r²SCAN+U+rVV10 is usually too narrow, unless the bands are inverted, so it needn't be nearer the real one than the gap without.", "With a U, an order of the d orbitals can distort a crystal far more than it really does."], "caution": "Some of these results are doubtful; see the notes after them.", "values": {"magnetic_order": "antiferromagnetic", "kind_of_order_is_decided_in_this_method": true, "net_moment_μB_per_formula_unit": 0.0, "site_moments_μB": {"V": [1.73, -1.73]}, "with_spin_orbit": {"sizes_of_spin_moments_μB": {"V": 1.75}}, "without_it_on_the_same_k_points": {"sizes_of_spin_moments_μB": {"V": 1.73}}, "list_of_orders": [{"order": "the ground state's order (spins opposed in all of the V–V pairs at 2.99 Å, half at 6.32 Å and all at 6.67 Å)", "energy_meV_per_magnetic_atom": -22}, {"order": "spins opposed in all of the V–V pairs at 2.99 Å, 3/4 at 6.32 Å and half at 6.67 Å", "energy_meV_per_magnetic_atom": -22}, {"order": "spins opposed in all of the V–V pairs at 2.99 Å, all at 6.32 Å and none at 6.67 Å", "energy_meV_per_magnetic_atom": -22}, {"order": "spins opposed in all of the V–V pairs at 2.99 Å, 1/4 at 6.32 Å and half at 6.67 Å", "energy_meV_per_magnetic_atom": -22}, {"order": "parallel spins", "energy_meV_per_magnetic_atom": 0}]}, "structure": {"cell": {"a": 6.335, "b": 6.024, "c": 6.343, "beta": 116.37}, "sites": [["V", "2c", 0, 0.2538, 0], ["At", "1a", 0.3554, 0, 0.3503], ["Cl", "1a", 0.0187, 0, 0.7167], ["Cl", "1a", 0.7138, 0, 0.0083], ["Cl", "1b", 0.2832, 0.5, 0.9783], ["Cl", "1b", 0.7135, 0.5, 0.7172], ["Cl", "1b", 0.9784, 0.5, 0.2865]], "relaxed_in": "r²SCAN+U+rVV10 (U = 1 eV on V)", "starting_structure": "a guess, made by putting other elements into another crystal's structure, with its cell estimated from like compounds, by learned potentials and a fit to DFT's volumes"}, "ground_state": {"method": "r²SCAN+U+rVV10", "program": "dft", "energy_above_hull_meV_per_atom": 109}, "notes_on_the_results": {"notes": ["By their coarse meshes of k-points, the list's energies can be several meV off.", "The crystal's relaxation began in space group Amm2 with 8 atoms in the primitive cell, and didn't keep that symmetry.", "Spins are opposed in all of the V–V pairs at 2.97 Å and in all at 3.06 Å.", "This is the lowest state found from 20 collinear starts. The list's distances and energies, per V, are from rougher runs with fewer k-points, on the structure relaxed from parallel spins. With the two compared states relaxed and with the full k-points, this state lies 26 meV per V below parallel spins. The list leaves out further states, from −22 up.", "The electrons with a U may settle in several states, and this is the lowest that a search found in this cell. The orbitals with a U have less symmetry than the starting structure, and the atoms were free to follow. A run that starts from free atoms' orbitals, with high parallel spins, ends instead in another insulating state. Before DFT's relaxation, which may have begun from a structure that a learned potential had relaxed, that lies 8 meV per atom above the lowest state that a search of the orbitals finds."]}}